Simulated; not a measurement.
{"formula": "TmPdGa2", "space_group": "Cmcm", "property": "orbital make-up of the electronic states", "method": {"name": "r²SCAN, with Löwdin's projections of the states", "program": "our DFT code", "known_error": "In our tests on 61 crystals, our DFT code and VASP agreed within 0.05 eV on a centre and 1 point on a share nine times in ten, but another choice of orbitals often changes a share by 10 to 60% of itself, and typically moves a centre by 0.1 eV, or by 0.3 for an early metal's d and 0.7 for a metal's p."}, "notes": ["Our DFT code projects the states on free atoms' orbitals, made orthogonal by Löwdin's method, and our own script averages over energy, so counts and shares are approximate.", "A shell's centre is the mean energy of the middle 80% of its filled states, over all its element's atoms, and its marks are the means around their 10% and 90% points. Its count includes its share of the bonds, so a formally empty shell has one too.", "Energies are from the Fermi level, and states are counted down to −12 eV, or −17 for Tm 5d, Ga 4s and Ga 4p. A shell may have gaps between its marks, so its centre is a mean and needn't be a level. Weight in a distant band can pull a mark far out, and the centre too.", "Densities of states are of both spins, and are converged to about 5%, except beside narrow peaks and in dips. Those at the Fermi level are averaged over about 0.1 eV, so beside a steep edge they take in its tail.", "The rest of the states lies in shells that aren't named, such as most elements' outer s, or in no orbital, as between the atoms. Most metals' empty p shells aren't projected on, so their neighbours' counts and shares take in part of that weight.", "The d shell of Tm is wide enough to take in part of the neighbours' states, so its weight in the filled states and at the Fermi level can be too high.", "The remaining notes are on the crystal's structure and ground state.", "Tm is calculated as trivalent, with its 4f electrons held in the core, so their moment and levels are left out. Its PAW file is pslibrary's, regenerated with an added f projector that was set by agreement with VASP."], "structure": {"cell": {"a": 4.36, "b": 9.983, "c": 6.539}, "sites": [["Tm", "4c", 0, 0.0874, 0.25], ["Pd", "4c", 0, 0.7987, 0.25], ["Ga", "8f", 0, 0.3726, 0.0535]], "relaxed_in": "r²SCAN", "starting_structure": "a measured one from the Crystallography Open Database"}, "values": {"filled_shells": {"Tm 5d": {"electrons_per_atom": 2.1, "centre_eV": -2.68, "lower_mark_eV": -7.1, "upper_mark_eV": -0.3}, "Pd 4d": {"electrons_per_atom": 9.2, "centre_eV": -3.65, "lower_mark_eV": -5.0, "upper_mark_eV": -2.2}, "Ga 4s": {"electrons_per_atom": 1.0, "centre_eV": -6.81, "lower_mark_eV": -9.2, "upper_mark_eV": -2.1}, "Ga 4p": {"electrons_per_atom": 2.3, "centre_eV": -3.02, "lower_mark_eV": -7.2, "upper_mark_eV": -0.6}}, "states_at_the_fermi_level_per_eV_per_atom": 0.35, "mean_states_per_eV_per_atom_in_ranges_from_the_fermi_level": {"−1.5 to 0 eV": 0.53, "−0.3 to 0 eV": 0.42, "0 to 0.3 eV": 0.29, "0 to 1.5 eV": 0.31}, "shares_at_the_fermi_level_percent": {"Tm 5d": 42, "Ga 4p": 37, "Pd 4d": 12, "Ga 4s": 4, "the rest": 6}, "states_at_the_fermi_level_per_eV_per_atom_of_its_element": {"Tm 5d": 0.6, "Pd 4d": 0.16, "Ga 4s": 0.027, "Ga 4p": 0.26}}, "ground_state": {"method": "r²SCAN", "program": "our DFT code", "energy_above_hull_meV_per_atom": 0, "magnetic_order_without_4f_moments": "none"}, "notes_on_the_results": {"notes": ["Within 1.5 eV of the Fermi level the density of states, per eV and atom and averaged over about 0.1 eV, is highest (0.67) at −1.30 eV. It stays above half of that from −1.73 to +0.08 eV, which reaches beyond those 1.5 eV. Within 1.5 eV of the Fermi level it is lowest (0.18) at +0.65 eV."]}, "run_times": {"this_property": ["Our DFT code, r²SCAN single point with density of states (8 atoms, 486 k-points, 2,890-point k-mesh for the density of states): 26 s on 16 vCPUs (AMD EPYC)."]}}